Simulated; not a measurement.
{"formula": "La3MnGa3Ge2", "space_group": "P-62m", "property": "altermagnetism and spin splitting", "method": {"name": "r²SCAN", "program": "dft", "known_error": "Its classing of a given order agreed with a second analysis for all 137 antiferromagnets in our tests, so it is as sure as the calculated order and structure."}, "notes": ["The remaining notes are on the crystal's structure and ground state.", "r²SCAN can give a metal moments that are too large, or that the real one lacks, and can choose the wrong order."], "values": {"is_altermagnet": false, "largest_spin_moment_within_a_sphere_μB": 3.76}, "structure": {"cell": {"a": 7.356, "c": 4.364}, "sites": [["La", "3f", 0.408, 0, 0], ["Mn", "1a", 0, 0, 0], ["Ga", "3g", 0.7703, 0, 0.5], ["Ge", "2d", "1/3", "2/3", 0.5]], "relaxed_in": "r²SCAN", "starting_structure": "a calculated one from the Alexandria database"}, "ground_state": {"method": "r²SCAN", "program": "dft", "energy_above_hull_meV_per_atom": 118, "magnetic_order": "antiferromagnetic"}, "notes_on_the_results": {"notes": ["In the calculated order, spins are opposed in all of the Mn–Mn pairs at 4.36 Å. The real crystal's pattern can be another.", "It isn't an altermagnet, since a translation takes one spin's atoms to the other's, which makes the two spins' bands the same at every k-point. None of the orders that were searched is one."]}}